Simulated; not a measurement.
{"material": "amorphous Ti₀.₆Ba₀.₄O₁.₆ on 4H-SiC", "family": "amorphous insulators on GaN and silicon carbide", "design": {"channel": "4H-SiC", "host": "Ti", "guest": "Ba", "share": 0.4, "nitrogen": 0}, "what": "one periodic stack of amorphous Ti₀.₆Ba₀.₄O₁.₆ and 4H-SiC(0001), with two interfaces", "formula": "Ba14Ti21C120H24O68Si120", "method": "Quenched from the melt with the learned potential PET-MAD, and partly relaxed in r²SCAN with the channel's inner planes held. The barriers use this stack's line-up, HSE06 edges for the channel, and dielectric-dependent PBE0 edges for the vibrating glass. The channel is two mirrored halves, whose backs are capped with hydrogen and face each other across a gap.", "check_against_measurements": {"summary": "Barriers for holes were compared with 18 photoemission values from three groups, mostly of simple oxides on GaN. A change of insulator within one group's values was 0.63 eV off, against 1.03 eV for predicting no change, but among the metal oxides alone it was hardly better than predicting no change. Barriers for electrons failed the same check (1.6 eV off, no better than no change), and oxynitrides, the interface's own dipole and the other properties are unchecked.", "properties": {"barrier for holes": {"bar": "missed, with an error in a change of 0.63 eV, where 0.5 was allowed and predicting no change gives 1.03", "least_change_taken_as_resolved": "0.65 eV"}}, "failed": {"barrier for electrons": "an error in a change of 1.63 eV, against a bar of 0.50 and 1.60 for predicting no change"}}, "known_limit": "Against 12 measured cases on GaN and SiC, ten of this method's conduction edges were within about 0.8 eV, as often high as low. MgO's was about 3 eV too low, and that of an oxide of Al and Ti 1.5 eV too high. So a change in the barrier for electrons between insulators was no better than predicting none.", "caveats": ["By our own rule, a cell is partly crystallised if its cations' strongest Bragg peak is over half a perfect crystal's. Glassy ones have 0.15 to 0.4 of it, and some lie between.", "The hybrid's gaps of these glasses can miss those of real films by about 2 eV either way. Silica's is 9.9 eV against a measured 8.9 (Afanas'ev and Stesmans, 2000), and MgO's barriers on GaN are 2.3 eV for holes and 0.1 for electrons, against a measured 1.2 and 2.8 (Supardan and colleagues, 2019)."], "quench_ps": 13.8, "partly_crystallised": false, "strongest_bragg_peak_of_the_cations": 0.186, "barriers_ev": {"electrons": 0.937, "holes": 1.637}, "r2scan_gap_at_one_k_point_ev": 2.066, "largest_force_left_ev_angstrom": 0.09, "structure_from_learned_potential": {"lattice_angstrom": [[9.228, 5.328, 0.0], [-9.228, 5.328, 0.0], [0.0, 0.0, 46.865]], "sites_fractional": [["Si", 0.0073, 0.5029, 0.5854], ["Si", 0.1712, 0.833, 0.5828], ["Si", 0.0024, 0.9975, 0.5848], ["Si", 0.1644, 0.3301, 0.5836], ["Si", 0.3332, 0.6699, 0.581], ["Si", 0.3332, 0.1721, 0.5865], ["Si", 0.4967, 0.5051, 0.5872], ["Si", 0.668, 0.8362, 0.5854], ["Si", 0.5031, 0.0025, 0.5762], ["Si", 0.6666, 0.3373, 0.5889], ["Si", 0.8378, 0.6686, 0.5871], ["Si", 0.8363, 0.1676, 0.5885], ["C", 0.1673, 0.6678, 0.5693], ["C", 0.3355, 0.0034, 0.5712], ["C", 0.1663, 0.1648, 0.5707], ["C", 0.3325, 0.501, 0.571], ["C", 0.5039, 0.8356, 0.5695], ["C", 0.5016, 0.3392, 0.5733], ["C", 0.6685, 0.6684, 0.5733], ["C", 0.8349, 0.0013, 0.5727], ["C", 0.6701, 0.1709, 0.573], ["C", 0.8357, 0.5007, 0.5736], ["C", 0.0028, 0.8317, 0.5711], ["C", 0.9983, 0.3327, 0.5718], ["Si", 0.1655, 0.666, 0.53], ["Si", 0.3329, 0.001, 0.5302], ["Si", 0.1665, 0.1663, 0.531], ["Si", 0.3332, 0.4993, 0.5308], ["Si", 0.5012, 0.8334, 0.5294], ["Si", 0.5006, 0.3355, 0.5323], ["Si", 0.6674, 0.6665, 0.532], ["Si", 0.8341, 0.0006, 0.5318], ["Si", 0.6686, 0.1689, 0.5311], ["Si", 0.8333, 0.5003, 0.5323], ["Si", 0.9997, 0.8323, 0.531], ["Si", 0.9991, 0.3328, 0.5315], ["C", 0.1667, 0.5, 0.5177], ["C", 0.3333, 0.8333, 0.5177], ["C", 0.1667, 1.0, 0.5177], ["C", 0.3333, 0.3333, 0.5177], ["C", 0.5, 0.6667, 0.5177], ["C", 0.5, 0.1667, 0.5177], ["C", 0.6667, 0.5, 0.5177], ["C", 0.8333, 0.8333, 0.5177], ["C", 0.6667, 1.0, 0.5177], ["C", 0.8333, 0.3333, 0.5177], ["C", 0.0, 0.6667, 0.5177], ["C", 0.0, 0.1667, 0.5177], ["Si", 0.1667, 0.5, 0.4773], ["Si", 0.3333, 0.8333, 0.4773], ["Si", 0.1667, 1.0, 0.4773], ["Si", 0.3333, 0.3333, 0.4773], ["Si", 0.5, 0.6667, 0.4773], ["Si", 0.5, 0.1667, 0.4773], ["Si", 0.6667, 0.5, 0.4773], ["Si", 0.8333, 0.8333, 0.4773], ["Si", 0.6667, 1.0, 0.4773], ["Si", 0.8333, 0.3333, 0.4773], ["Si", 0.0, 0.6667, 0.4773], ["Si", 0.0, 0.1667, 0.4773], ["C", 0.1667, 0.6667, 0.4638], ["C", 0.3333, 0.0, 0.4638], ["C", 0.1667, 0.1667, 0.4638], ["C", 0.3333, 0.5, 0.4638], ["C", 0.5, 0.8333, 0.4638], ["C", 0.5, 0.3333, 0.4638], ["C", 0.6667, 0.6667, 0.4638], ["C", 0.8333, 0.0, 0.4638], ["C", 0.6667, 0.1667, 0.4638], ["C", 0.8333, 0.5, 0.4638], ["C", 0.0, 0.8333, 0.4638], ["C", 0.0, 0.3333, 0.4638], ["Si", 0.1667, 0.6667, 0.4236], ["Si", 0.3333, 0.0, 0.4236], ["Si", 0.1667, 0.1667, 0.4236], ["Si", 0.3333, 0.5, 0.4236], ["Si", 0.5, 0.8333, 0.4236], ["Si", 0.5, 0.3333, 0.4236], ["Si", 0.6667, 0.6667, 0.4236], ["Si", 0.8333, 0.0, 0.4236], ["Si", 0.6667, 0.1667, 0.4236], ["Si", 0.8333, 0.5, 0.4236], ["Si", 0.0, 0.8333, 0.4236], ["Si", 0.0, 0.3333, 0.4236], ["C", 1.0, 0.5, 0.4103], ["C", 0.1667, 0.8333, 0.4103], ["C", 0.0, 0.0, 0.4103], ["C", 0.1667, 0.3333, 0.4103], ["C", 0.3333, 0.6667, 0.4103], ["C", 0.3333, 0.1667, 0.4103], ["C", 0.5, 0.5, 0.4103], ["C", 0.6667, 0.8333, 0.4103], ["C", 0.5, 1.0, 0.4103], ["C", 0.6667, 0.3333, 0.4103], ["C", 0.8333, 0.6667, 0.4103], ["C", 0.8333, 0.1667, 0.4103], ["Si", 1.0, 0.5, 0.3698], ["Si", 0.1667, 0.8333, 0.3698], ["Si", 0.0, 0.0, 0.3698], ["Si", 0.1667, 0.3333, 0.3698], ["Si", 0.3333, 0.6667, 0.3698], ["Si", 0.3333, 0.1667, 0.3698], ["Si", 0.5, 0.5, 0.3698], ["Si", 0.6667, 0.8333, 0.3698], ["Si", 0.5, 1.0, 0.3698], ["Si", 0.6667, 0.3333, 0.3698], ["Si", 0.8333, 0.6667, 0.3698], ["Si", 0.8333, 0.1667, 0.3698], ["C", 0.1667, 0.6667, 0.3564], ["C", 0.3333, 0.0, 0.3564], ["C", 0.1667, 0.1667, 0.3564], ["C", 0.3333, 0.5, 0.3564], ["C", 0.5, 0.8333, 0.3564], ["C", 0.5, 0.3333, 0.3564], ["C", 0.6667, 0.6667, 0.3564], ["C", 0.8333, 0.0, 0.3564], ["C", 0.6667, 0.1667, 0.3564], ["C", 0.8333, 0.5, 0.3564], ["C", 0.0, 0.8333, 0.3564], ["C", 0.0, 0.3333, 0.3564], ["H", 0.1667, 0.6667, 0.3336], ["H", 0.3333, 0.0, 0.3336], ["H", 0.1667, 0.1667, 0.3336], ["H", 0.3333, 0.5, 0.3336], ["H", 0.5, 0.8333, 0.3336], ["H", 0.5, 0.3333, 0.3336], ["H", 0.6667, 0.6667, 0.3336], ["H", 0.8333, 0.0, 0.3336], ["H", 0.6667, 0.1667, 0.3336], ["H", 0.8333, 0.5, 0.3336], ["H", 0.0, 0.8333, 0.3336], ["H", 0.0, 0.3333, 0.3336], ["Si", 0.9972, 0.4973, 0.0002], ["Si", 0.1643, 0.8293, 0.0012], ["Si", 0.9967, 0.9966, 0.9992], ["Si", 0.1677, 0.3345, 0.999], ["Si", 0.3339, 0.6661, 0.0014], ["Si", 0.3327, 0.1707, 0.0009], ["Si", 0.5, 0.5022, 0.0012], ["Si", 0.6641, 0.8322, 0.0008], ["Si", 0.5004, 0.0001, 0.9987], ["Si", 0.6675, 0.3387, 0.9986], ["Si", 0.833, 0.6694, 0.0002], ["Si", 0.8268, 0.1608, 0.9975], ["C", 0.1652, 0.6636, 0.0141], ["C", 0.3325, 0.0005, 0.0121], ["C", 0.1636, 0.166, 0.0129], ["C", 0.3327, 0.4996, 0.0138], ["C", 0.4988, 0.8341, 0.0137], ["C", 0.5006, 0.3352, 0.0137], ["C", 0.6661, 0.6673, 0.0139], ["C", 0.8316, 0.9992, 0.013], ["C", 0.6656, 0.1693, 0.0119], ["C", 0.8336, 0.5019, 0.0131], ["C", 0.0, 0.833, 0.0136], ["C", 0.9967, 0.3291, 0.0114], ["Si", 0.1661, 0.6659, 0.0542], ["Si", 0.3335, 0.0002, 0.0534], ["Si", 0.1657, 0.1665, 0.0535], ["Si", 0.3331, 0.4997, 0.054], ["Si", 0.5, 0.8338, 0.0539], ["Si", 0.5005, 0.3336, 0.0539], ["Si", 0.6666, 0.6669, 0.0541], ["Si", 0.8332, 0.0003, 0.0534], ["Si", 0.6667, 0.1673, 0.0529], ["Si", 0.8333, 0.5002, 0.0536], ["Si", 0.9999, 0.8333, 0.0539], ["Si", 0.999, 0.3319, 0.053], ["C", 0.1667, 0.5, 0.067], ["C", 0.3333, 0.8333, 0.067], ["C", 0.1667, 1.0, 0.067], ["C", 0.3333, 0.3333, 0.067], ["C", 0.5, 0.6667, 0.067], ["C", 0.5, 0.1667, 0.067], ["C", 0.6667, 0.5, 0.067], ["C", 0.8333, 0.8333, 0.067], ["C", 0.6667, 1.0, 0.067], ["C", 0.8333, 0.3333, 0.067], ["C", 0.0, 0.6667, 0.067], ["C", 0.0, 0.1667, 0.067], ["Si", 0.1667, 0.5, 0.1075], ["Si", 0.3333, 0.8333, 0.1075], ["Si", 0.1667, 1.0, 0.1075], ["Si", 0.3333, 0.3333, 0.1075], ["Si", 0.5, 0.6667, 0.1075], ["Si", 0.5, 0.1667, 0.1075], ["Si", 0.6667, 0.5, 0.1075], ["Si", 0.8333, 0.8333, 0.1075], ["Si", 0.6667, 1.0, 0.1075], ["Si", 0.8333, 0.3333, 0.1075], ["Si", 0.0, 0.6667, 0.1075], ["Si", 0.0, 0.1667, 0.1075], ["C", 0.1667, 0.6667, 0.1209], ["C", 0.3333, 0.0, 0.1209], ["C", 0.1667, 0.1667, 0.1209], ["C", 0.3333, 0.5, 0.1209], ["C", 0.5, 0.8333, 0.1209], ["C", 0.5, 0.3333, 0.1209], ["C", 0.6667, 0.6667, 0.1209], ["C", 0.8333, 0.0, 0.1209], ["C", 0.6667, 0.1667, 0.1209], ["C", 0.8333, 0.5, 0.1209], ["C", 0.0, 0.8333, 0.1209], ["C", 0.0, 0.3333, 0.1209], ["Si", 0.1667, 0.6667, 0.1612], ["Si", 0.3333, 0.0, 0.1612], ["Si", 0.1667, 0.1667, 0.1612], ["Si", 0.3333, 0.5, 0.1612], ["Si", 0.5, 0.8333, 0.1612], ["Si", 0.5, 0.3333, 0.1612], ["Si", 0.6667, 0.6667, 0.1612], ["Si", 0.8333, 0.0, 0.1612], ["Si", 0.6667, 0.1667, 0.1612], ["Si", 0.8333, 0.5, 0.1612], ["Si", 0.0, 0.8333, 0.1612], ["Si", 0.0, 0.3333, 0.1612], ["C", 1.0, 0.5, 0.1745], ["C", 0.1667, 0.8333, 0.1745], ["C", 0.0, 0.0, 0.1745], ["C", 0.1667, 0.3333, 0.1745], ["C", 0.3333, 0.6667, 0.1745], ["C", 0.3333, 0.1667, 0.1745], ["C", 0.5, 0.5, 0.1745], ["C", 0.6667, 0.8333, 0.1745], ["C", 0.5, 1.0, 0.1745], ["C", 0.6667, 0.3333, 0.1745], ["C", 0.8333, 0.6667, 0.1745], ["C", 0.8333, 0.1667, 0.1745], ["Si", 1.0, 0.5, 0.2149], ["Si", 0.1667, 0.8333, 0.2149], ["Si", 0.0, 0.0, 0.2149], ["Si", 0.1667, 0.3333, 0.2149], ["Si", 0.3333, 0.6667, 0.2149], ["Si", 0.3333, 0.1667, 0.2149], ["Si", 0.5, 0.5, 0.2149], ["Si", 0.6667, 0.8333, 0.2149], ["Si", 0.5, 1.0, 0.2149], ["Si", 0.6667, 0.3333, 0.2149], ["Si", 0.8333, 0.6667, 0.2149], ["Si", 0.8333, 0.1667, 0.2149], ["C", 0.1667, 0.6667, 0.2284], ["C", 0.3333, 0.0, 0.2284], ["C", 0.1667, 0.1667, 0.2284], ["C", 0.3333, 0.5, 0.2284], ["C", 0.5, 0.8333, 0.2284], ["C", 0.5, 0.3333, 0.2284], ["C", 0.6667, 0.6667, 0.2284], ["C", 0.8333, 0.0, 0.2284], ["C", 0.6667, 0.1667, 0.2284], ["C", 0.8333, 0.5, 0.2284], ["C", 0.0, 0.8333, 0.2284], ["C", 0.0, 0.3333, 0.2284], ["H", 0.1667, 0.6667, 0.2512], ["H", 0.3333, 0.0, 0.2512], ["H", 0.1667, 0.1667, 0.2512], ["H", 0.3333, 0.5, 0.2512], ["H", 0.5, 0.8333, 0.2512], ["H", 0.5, 0.3333, 0.2512], ["H", 0.6667, 0.6667, 0.2512], ["H", 0.8333, 0.0, 0.2512], ["H", 0.6667, 0.1667, 0.2512], ["H", 0.8333, 0.5, 0.2512], ["H", 0.0, 0.8333, 0.2512], ["H", 0.0, 0.3333, 0.2512], ["O", 0.065, 0.6867, 0.6645], ["Ti", 0.4365, 0.4468, 0.7519], ["Ti", 0.6509, 0.506, 0.9423], ["O", 0.7468, 0.6488, 0.9149], ["Ba", 0.8595, 0.9969, 0.6621], ["Ba", 0.4386, 0.2279, 0.8691], ["O", 0.9873, 0.9762, 0.9648], ["Ba", 0.6296, 0.7155, 0.8658], ["O", 0.1617, 0.8076, 0.9659], ["O", 0.9723, 0.5185, 0.833], ["O", 0.4191, 0.6149, 0.7625], ["Ti", 0.1997, 0.6653, 0.6445], ["O", 0.6561, 0.8306, 0.9655], ["O", 0.8238, 0.3175, 0.7963], ["O", 0.6103, 0.6762, 0.8098], ["O", 0.8337, 0.1649, 0.6226], ["O", 0.3498, 0.3675, 0.7921], ["O", 0.2248, 0.2195, 0.9128], ["O", 0.5516, 0.2884, 0.8182], ["O", 0.0481, 0.5267, 0.6196], ["Ti", 0.2159, 0.2448, 0.7111], ["O", 0.5014, 0.5041, 0.9656], ["O", 0.7217, 0.3089, 0.8649], ["Ti", 0.0435, 0.9772, 0.8258], ["O", 0.3057, 0.9262, 0.8721], ["O", 0.0015, 0.9721, 0.6191], ["O", 0.3881, 0.8106, 0.6641], ["Ti", 0.1682, 0.6524, 0.9493], ["O", 0.9073, 0.9114, 0.8531], ["Ba", 0.287, 0.0022, 0.9282], ["O", 0.4591, 0.4532, 0.8479], ["O", 0.191, 0.3458, 0.9643], ["Ba", 0.8691, 0.1054, 0.7562], ["O", 0.0825, 0.2563, 0.6762], ["O", 0.6742, 0.3696, 0.964], ["O", 0.6634, 0.2896, 0.6909], ["O", 0.091, 0.3405, 0.7765], ["O", 0.5812, 0.7114, 0.6734], ["Ti", 0.5849, 0.7591, 0.7784], ["Ti", 0.0371, 0.8312, 0.6402], ["Ti", 0.484, 0.6944, 0.643], ["O", 0.8207, 0.6747, 0.9654], ["O", 0.0989, 0.9521, 0.6682], ["Ti", 0.3245, 0.323, 0.9419], ["O", 0.2499, 0.6839, 0.7228], ["O", 0.7937, 0.9484, 0.9181], ["O", 0.8006, 0.1337, 0.9627], ["O", 0.1883, 0.1512, 0.8383], ["O", 0.5059, 0.9916, 0.964], ["O", 0.4009, 0.7357, 0.8581], ["Ba", 0.4386, 0.1115, 0.6605], ["O", 0.1857, 0.8322, 0.6184], ["O", 0.3265, 0.1682, 0.62], ["Ti", 0.6592, 0.9708, 0.9421], ["O", 0.5244, 0.9186, 0.9108], ["O", 0.8252, 0.7666, 0.6977], ["Ti", 0.8746, 0.8421, 0.9349], ["O", 0.0615, 0.0823, 0.7221], ["Ti", 0.4112, 0.8272, 0.7054], ["Ba", 0.649, 0.4995, 0.6662], ["O", 0.1613, 0.3182, 0.6177], ["Ba", 0.87, 0.6572, 0.7828], ["Ti", 0.2346, 0.3499, 0.6536], ["Ba", 0.318, 0.8161, 0.8124], ["Ti", 0.146, 0.5057, 0.7445], ["O", 0.364, 0.2577, 0.7352], ["Ba", 0.0012, 0.1517, 0.8826], ["O", 0.3243, 0.6612, 0.966], ["O", 0.1089, 0.5923, 0.779], ["Ba", 0.5869, 0.2273, 0.741], ["O", 0.5717, 0.915, 0.7852], ["O", 0.6011, 0.8797, 0.7153], ["O", 0.7447, 0.8012, 0.7541], ["O", 0.8545, 0.6826, 0.6224], ["O", 0.7427, 0.5486, 0.8295], ["O", 0.5539, 0.5469, 0.7191], ["O", 0.5985, 0.4687, 0.7697], ["Ti", 0.6683, 0.7395, 0.716], ["O", 0.0187, 0.0701, 0.7947], ["Ti", 0.0154, 0.4312, 0.8045], ["Ti", 0.7484, 0.3743, 0.8305], ["O", 0.0063, 0.5039, 0.9647], ["Ba", 0.0912, 0.8482, 0.7158], ["Ti", 0.365, 0.8132, 0.8874], ["O", 0.3354, 0.1892, 0.9658], ["Ti", 0.5346, 0.4582, 0.8145], ["O", 0.196, 0.6906, 0.9115], ["O", 0.2646, 0.5392, 0.6583], ["O", 0.6676, 0.3366, 0.6231], ["O", 0.0931, 0.3458, 0.8307], ["O", 0.6415, 0.831, 0.6201], ["O", 0.2401, 0.4072, 0.7284], ["Ba", 0.8962, 0.3625, 0.6677], ["O", 0.3888, 0.9771, 0.7118], ["O", 0.9798, 0.4183, 0.728], ["O", 0.482, 0.5294, 0.6224], ["O", 0.344, 0.7023, 0.6148], ["Ba", 0.9665, 0.6875, 0.8716], ["O", 0.502, 0.3815, 0.9198], ["Ti", 0.1638, 0.267, 0.8058], ["O", 0.0833, 0.8384, 0.8164], ["O", 0.3457, 0.3039, 0.6763], ["O", 0.0184, 0.8831, 0.9125]]}, "structure_after_r2scan": {"lattice_angstrom": [[9.228, 5.328, 0.0], [-9.228, 5.328, 0.0], [0.0, 0.0, 46.865]], "sites_fractional": [["Si", 0.0067, 0.5023, 0.5853], ["Si", 0.171, 0.833, 0.5829], ["Si", 0.0019, 0.9966, 0.5849], ["Si", 0.1635, 0.3294, 0.5837], ["Si", 0.332, 0.669, 0.5811], ["Si", 0.3329, 0.1724, 0.5865], ["Si", 0.4966, 0.5042, 0.5868], ["Si", 0.6672, 0.8353, 0.5853], ["Si", 0.5024, 0.0022, 0.5766], ["Si", 0.6664, 0.336, 0.5885], ["Si", 0.8368, 0.6677, 0.587], ["Si", 0.8353, 0.1665, 0.588], ["C", 0.167, 0.6679, 0.5694], ["C", 0.3352, 0.0035, 0.5713], ["C", 0.1656, 0.1645, 0.5708], ["C", 0.3319, 0.5002, 0.5711], ["C", 0.503, 0.8351, 0.5697], ["C", 0.5013, 0.3384, 0.5731], ["C", 0.668, 0.6679, 0.5732], ["C", 0.8345, 0.0003, 0.5727], ["C", 0.6696, 0.1701, 0.5727], ["C", 0.8355, 0.5003, 0.5734], ["C", 0.0023, 0.8313, 0.5712], ["C", 0.998, 0.3325, 0.5717], ["Si", 0.1653, 0.6659, 0.5301], ["Si", 0.3331, 0.001, 0.5303], ["Si", 0.1663, 0.1662, 0.5312], ["Si", 0.3328, 0.499, 0.531], ["Si", 0.5011, 0.8335, 0.5296], ["Si", 0.5004, 0.3353, 0.5323], ["Si", 0.6674, 0.6664, 0.532], ["Si", 0.8341, 0.0004, 0.5319], ["Si", 0.668, 0.1682, 0.5311], ["Si", 0.8333, 0.5001, 0.5323], ["Si", 0.9997, 0.8321, 0.5311], ["Si", 0.999, 0.3326, 0.5316], ["C", 0.1667, 0.5, 0.5177], ["C", 0.3333, 0.8333, 0.5177], ["C", 0.1667, 1.0, 0.5177], ["C", 0.3333, 0.3333, 0.5177], ["C", 0.5, 0.6667, 0.5177], ["C", 0.5, 0.1667, 0.5177], ["C", 0.6667, 0.5, 0.5177], ["C", 0.8333, 0.8333, 0.5177], ["C", 0.6667, 1.0, 0.5177], ["C", 0.8333, 0.3333, 0.5177], ["C", 0.0, 0.6667, 0.5177], ["C", 0.0, 0.1667, 0.5177], ["Si", 0.1667, 0.5, 0.4773], ["Si", 0.3333, 0.8333, 0.4773], ["Si", 0.1667, 1.0, 0.4773], ["Si", 0.3333, 0.3333, 0.4773], ["Si", 0.5, 0.6667, 0.4773], ["Si", 0.5, 0.1667, 0.4773], ["Si", 0.6667, 0.5, 0.4773], ["Si", 0.8333, 0.8333, 0.4773], ["Si", 0.6667, 1.0, 0.4773], ["Si", 0.8333, 0.3333, 0.4773], ["Si", 0.0, 0.6667, 0.4773], ["Si", 0.0, 0.1667, 0.4773], ["C", 0.1667, 0.6667, 0.4638], ["C", 0.3333, 0.0, 0.4638], ["C", 0.1667, 0.1667, 0.4638], ["C", 0.3333, 0.5, 0.4638], ["C", 0.5, 0.8333, 0.4638], ["C", 0.5, 0.3333, 0.4638], ["C", 0.6667, 0.6667, 0.4638], ["C", 0.8333, 0.0, 0.4638], ["C", 0.6667, 0.1667, 0.4638], ["C", 0.8333, 0.5, 0.4638], ["C", 0.0, 0.8333, 0.4638], ["C", 0.0, 0.3333, 0.4638], ["Si", 0.1667, 0.6667, 0.4236], ["Si", 0.3333, 0.0, 0.4236], ["Si", 0.1667, 0.1667, 0.4236], ["Si", 0.3333, 0.5, 0.4236], ["Si", 0.5, 0.8333, 0.4236], ["Si", 0.5, 0.3333, 0.4236], ["Si", 0.6667, 0.6667, 0.4236], ["Si", 0.8333, 0.0, 0.4236], ["Si", 0.6667, 0.1667, 0.4236], ["Si", 0.8333, 0.5, 0.4236], ["Si", 0.0, 0.8333, 0.4236], ["Si", 0.0, 0.3333, 0.4236], ["C", 1.0, 0.5, 0.4103], ["C", 0.1667, 0.8333, 0.4103], ["C", 0.0, 0.0, 0.4103], ["C", 0.1667, 0.3333, 0.4103], ["C", 0.3333, 0.6667, 0.4103], ["C", 0.3333, 0.1667, 0.4103], ["C", 0.5, 0.5, 0.4103], ["C", 0.6667, 0.8333, 0.4103], ["C", 0.5, 1.0, 0.4103], ["C", 0.6667, 0.3333, 0.4103], ["C", 0.8333, 0.6667, 0.4103], ["C", 0.8333, 0.1667, 0.4103], ["Si", 1.0, 0.5, 0.3698], ["Si", 0.1667, 0.8333, 0.3698], ["Si", 0.0, 0.0, 0.3698], ["Si", 0.1667, 0.3333, 0.3698], ["Si", 0.3333, 0.6667, 0.3698], ["Si", 0.3333, 0.1667, 0.3698], ["Si", 0.5, 0.5, 0.3698], ["Si", 0.6667, 0.8333, 0.3698], ["Si", 0.5, 1.0, 0.3698], ["Si", 0.6667, 0.3333, 0.3698], ["Si", 0.8333, 0.6667, 0.3698], ["Si", 0.8333, 0.1667, 0.3698], ["C", 0.1667, 0.6667, 0.3564], ["C", 0.3333, 0.0, 0.3564], ["C", 0.1667, 0.1667, 0.3564], ["C", 0.3333, 0.5, 0.3564], ["C", 0.5, 0.8333, 0.3564], ["C", 0.5, 0.3333, 0.3564], ["C", 0.6667, 0.6667, 0.3564], ["C", 0.8333, 0.0, 0.3564], ["C", 0.6667, 0.1667, 0.3564], ["C", 0.8333, 0.5, 0.3564], ["C", 0.0, 0.8333, 0.3564], ["C", 0.0, 0.3333, 0.3564], ["H", 0.1667, 0.6667, 0.3336], ["H", 0.3333, 0.0, 0.3336], ["H", 0.1667, 0.1667, 0.3336], ["H", 0.3333, 0.5, 0.3336], ["H", 0.5, 0.8333, 0.3336], ["H", 0.5, 0.3333, 0.3336], ["H", 0.6667, 0.6667, 0.3336], ["H", 0.8333, 0.0, 0.3336], ["H", 0.6667, 0.1667, 0.3336], ["H", 0.8333, 0.5, 0.3336], ["H", 0.0, 0.8333, 0.3336], ["H", 0.0, 0.3333, 0.3336], ["Si", 0.9968, 0.4965, 0.0002], ["Si", 0.164, 0.8289, 0.0012], ["Si", 0.9966, 0.9958, 0.9991], ["Si", 0.168, 0.3337, 0.999], ["Si", 0.3339, 0.6656, 0.0014], ["Si", 0.3326, 0.1697, 0.0009], ["Si", 0.4998, 0.5015, 0.0012], ["Si", 0.664, 0.8317, 0.0008], ["Si", 0.5005, 0.9996, 0.9988], ["Si", 0.6672, 0.3379, 0.9988], ["Si", 0.8326, 0.6685, 0.0003], ["Si", 0.827, 0.1605, 0.9979], ["C", 0.1652, 0.6633, 0.0141], ["C", 0.3325, 0.9999, 0.0121], ["C", 0.1635, 0.1652, 0.0129], ["C", 0.3328, 0.4993, 0.0138], ["C", 0.4988, 0.8334, 0.0138], ["C", 0.5002, 0.3344, 0.0137], ["C", 0.6659, 0.6669, 0.0139], ["C", 0.8317, 0.9987, 0.0131], ["C", 0.6656, 0.1688, 0.0121], ["C", 0.8336, 0.5013, 0.0132], ["C", 0.9999, 0.8324, 0.0136], ["C", 0.9971, 0.3289, 0.0115], ["Si", 0.166, 0.6657, 0.0541], ["Si", 0.3334, 0.0001, 0.0533], ["Si", 0.1655, 0.1662, 0.0533], ["Si", 0.3332, 0.4997, 0.0539], ["Si", 0.4999, 0.8335, 0.0538], ["Si", 0.5003, 0.3335, 0.0538], ["Si", 0.6665, 0.6668, 0.054], ["Si", 0.8331, 0.0, 0.0533], ["Si", 0.6666, 0.1672, 0.0529], ["Si", 0.8334, 0.5001, 0.0535], ["Si", 0.9998, 0.833, 0.0537], ["Si", 0.999, 0.3317, 0.0529], ["C", 0.1667, 0.5, 0.067], ["C", 0.3333, 0.8333, 0.067], ["C", 0.1667, 1.0, 0.067], ["C", 0.3333, 0.3333, 0.067], ["C", 0.5, 0.6667, 0.067], ["C", 0.5, 0.1667, 0.067], ["C", 0.6667, 0.5, 0.067], ["C", 0.8333, 0.8333, 0.067], ["C", 0.6667, 1.0, 0.067], ["C", 0.8333, 0.3333, 0.067], ["C", 0.0, 0.6667, 0.067], ["C", 0.0, 0.1667, 0.067], ["Si", 0.1667, 0.5, 0.1075], ["Si", 0.3333, 0.8333, 0.1075], ["Si", 0.1667, 1.0, 0.1075], ["Si", 0.3333, 0.3333, 0.1075], ["Si", 0.5, 0.6667, 0.1075], ["Si", 0.5, 0.1667, 0.1075], ["Si", 0.6667, 0.5, 0.1075], ["Si", 0.8333, 0.8333, 0.1075], ["Si", 0.6667, 1.0, 0.1075], ["Si", 0.8333, 0.3333, 0.1075], ["Si", 0.0, 0.6667, 0.1075], ["Si", 0.0, 0.1667, 0.1075], ["C", 0.1667, 0.6667, 0.1209], ["C", 0.3333, 0.0, 0.1209], ["C", 0.1667, 0.1667, 0.1209], ["C", 0.3333, 0.5, 0.1209], ["C", 0.5, 0.8333, 0.1209], ["C", 0.5, 0.3333, 0.1209], ["C", 0.6667, 0.6667, 0.1209], ["C", 0.8333, 0.0, 0.1209], ["C", 0.6667, 0.1667, 0.1209], ["C", 0.8333, 0.5, 0.1209], ["C", 0.0, 0.8333, 0.1209], ["C", 0.0, 0.3333, 0.1209], ["Si", 0.1667, 0.6667, 0.1612], ["Si", 0.3333, 0.0, 0.1612], ["Si", 0.1667, 0.1667, 0.1612], ["Si", 0.3333, 0.5, 0.1612], ["Si", 0.5, 0.8333, 0.1612], ["Si", 0.5, 0.3333, 0.1612], ["Si", 0.6667, 0.6667, 0.1612], ["Si", 0.8333, 0.0, 0.1612], ["Si", 0.6667, 0.1667, 0.1612], ["Si", 0.8333, 0.5, 0.1612], ["Si", 0.0, 0.8333, 0.1612], ["Si", 0.0, 0.3333, 0.1612], ["C", 1.0, 0.5, 0.1745], ["C", 0.1667, 0.8333, 0.1745], ["C", 0.0, 0.0, 0.1745], ["C", 0.1667, 0.3333, 0.1745], ["C", 0.3333, 0.6667, 0.1745], ["C", 0.3333, 0.1667, 0.1745], ["C", 0.5, 0.5, 0.1745], ["C", 0.6667, 0.8333, 0.1745], ["C", 0.5, 1.0, 0.1745], ["C", 0.6667, 0.3333, 0.1745], ["C", 0.8333, 0.6667, 0.1745], ["C", 0.8333, 0.1667, 0.1745], ["Si", 1.0, 0.5, 0.2149], ["Si", 0.1667, 0.8333, 0.2149], ["Si", 0.0, 0.0, 0.2149], ["Si", 0.1667, 0.3333, 0.2149], ["Si", 0.3333, 0.6667, 0.2149], ["Si", 0.3333, 0.1667, 0.2149], ["Si", 0.5, 0.5, 0.2149], ["Si", 0.6667, 0.8333, 0.2149], ["Si", 0.5, 1.0, 0.2149], ["Si", 0.6667, 0.3333, 0.2149], ["Si", 0.8333, 0.6667, 0.2149], ["Si", 0.8333, 0.1667, 0.2149], ["C", 0.1667, 0.6667, 0.2284], ["C", 0.3333, 0.0, 0.2284], ["C", 0.1667, 0.1667, 0.2284], ["C", 0.3333, 0.5, 0.2284], ["C", 0.5, 0.8333, 0.2284], ["C", 0.5, 0.3333, 0.2284], ["C", 0.6667, 0.6667, 0.2284], ["C", 0.8333, 0.0, 0.2284], ["C", 0.6667, 0.1667, 0.2284], ["C", 0.8333, 0.5, 0.2284], ["C", 0.0, 0.8333, 0.2284], ["C", 0.0, 0.3333, 0.2284], ["H", 0.1667, 0.6667, 0.2512], ["H", 0.3333, 0.0, 0.2512], ["H", 0.1667, 0.1667, 0.2512], ["H", 0.3333, 0.5, 0.2512], ["H", 0.5, 0.8333, 0.2512], ["H", 0.5, 0.3333, 0.2512], ["H", 0.6667, 0.6667, 0.2512], ["H", 0.8333, 0.0, 0.2512], ["H", 0.6667, 0.1667, 0.2512], ["H", 0.8333, 0.5, 0.2512], ["H", 0.0, 0.8333, 0.2512], ["H", 0.0, 0.3333, 0.2512], ["O", 0.0618, 0.6824, 0.6647], ["Ti", 0.4402, 0.4409, 0.7522], ["Ti", 0.6523, 0.5049, 0.9425], ["O", 0.7459, 0.6496, 0.915], ["Ba", 0.8553, 0.9909, 0.6611], ["Ba", 0.4407, 0.2252, 0.8699], ["O", 0.987, 0.9756, 0.9648], ["Ba", 0.6315, 0.7115, 0.8659], ["O", 0.162, 0.8072, 0.9659], ["O", 0.9736, 0.514, 0.833], ["O", 0.4243, 0.6114, 0.7626], ["Ti", 0.1987, 0.6611, 0.645], ["O", 0.656, 0.8305, 0.9655], ["O", 0.8234, 0.3061, 0.7976], ["O", 0.6174, 0.6705, 0.8096], ["O", 0.83, 0.1615, 0.6222], ["O", 0.3531, 0.3635, 0.7924], ["O", 0.2263, 0.2168, 0.9131], ["O", 0.554, 0.2838, 0.8192], ["O", 0.0462, 0.5248, 0.6195], ["Ti", 0.2185, 0.2413, 0.7112], ["O", 0.5017, 0.5025, 0.9657], ["O", 0.7232, 0.297, 0.8655], ["Ti", 0.0496, 0.9742, 0.8256], ["O", 0.3045, 0.9222, 0.8722], ["O", 0.0, 0.9695, 0.6192], ["O", 0.3842, 0.8062, 0.6643], ["Ti", 0.1681, 0.651, 0.9495], ["O", 0.9109, 0.9053, 0.8523], ["Ba", 0.2853, 0.0001, 0.9283], ["O", 0.4593, 0.4495, 0.8479], ["O", 0.1913, 0.3439, 0.9643], ["Ba", 0.8735, 0.1005, 0.7558], ["O", 0.0783, 0.2502, 0.6763], ["O", 0.6735, 0.3676, 0.9642], ["O", 0.6597, 0.2813, 0.6893], ["O", 0.0941, 0.3364, 0.777], ["O", 0.5747, 0.7034, 0.6735], ["Ti", 0.5901, 0.7542, 0.7783], ["Ti", 0.0355, 0.8271, 0.6402], ["Ti", 0.4823, 0.6886, 0.6423], ["O", 0.8203, 0.6726, 0.9655], ["O", 0.0984, 0.9489, 0.6682], ["Ti", 0.3259, 0.3222, 0.9421], ["O", 0.2438, 0.6752, 0.7228], ["O", 0.7933, 0.9485, 0.9182], ["O", 0.8014, 0.1336, 0.9631], ["O", 0.1922, 0.1475, 0.8388], ["O", 0.5067, 0.9909, 0.9642], ["O", 0.4003, 0.7294, 0.859], ["Ba", 0.4362, 0.1015, 0.6588], ["O", 0.1861, 0.8323, 0.6186], ["O", 0.3262, 0.1698, 0.6201], ["Ti", 0.6601, 0.9725, 0.9426], ["O", 0.5227, 0.9174, 0.9111], ["O", 0.8223, 0.762, 0.6966], ["Ti", 0.8731, 0.841, 0.935], ["O", 0.0648, 0.0786, 0.7227], ["Ti", 0.4068, 0.8193, 0.7055], ["Ba", 0.6453, 0.4934, 0.6652], ["O", 0.1562, 0.316, 0.6179], ["Ba", 0.8713, 0.65, 0.7839], ["Ti", 0.2299, 0.3424, 0.6537], ["Ba", 0.319, 0.8039, 0.8124], ["Ti", 0.1414, 0.4968, 0.7447], ["O", 0.3673, 0.2545, 0.735], ["Ba", 0.0015, 0.1452, 0.8827], ["O", 0.3246, 0.6612, 0.966], ["O", 0.1056, 0.5835, 0.779], ["Ba", 0.59, 0.2228, 0.7392], ["O", 0.5759, 0.9082, 0.7861], ["O", 0.5959, 0.872, 0.7159], ["O", 0.7486, 0.7973, 0.7535], ["O", 0.8523, 0.6797, 0.6223], ["O", 0.7435, 0.5411, 0.831], ["O", 0.5577, 0.5405, 0.7192], ["O", 0.6011, 0.4603, 0.7698], ["Ti", 0.6667, 0.7334, 0.7157], ["O", 0.0238, 0.0676, 0.7947], ["Ti", 0.0148, 0.4228, 0.805], ["Ti", 0.75, 0.366, 0.8314], ["O", 0.0059, 0.5024, 0.9647], ["Ba", 0.0866, 0.8404, 0.7153], ["Ti", 0.3653, 0.8108, 0.8878], ["O", 0.3361, 0.1872, 0.9658], ["Ti", 0.5376, 0.4528, 0.815], ["O", 0.195, 0.687, 0.9116], ["O", 0.2627, 0.5332, 0.6585], ["O", 0.6659, 0.3318, 0.6227], ["O", 0.0934, 0.339, 0.8313], ["O", 0.6404, 0.8289, 0.6202], ["O", 0.2404, 0.4023, 0.7286], ["Ba", 0.8925, 0.3566, 0.6651], ["O", 0.3851, 0.9697, 0.7119], ["O", 0.973, 0.4039, 0.729], ["O", 0.4829, 0.5272, 0.6221], ["O", 0.3428, 0.6996, 0.6152], ["Ba", 0.9724, 0.6883, 0.8719], ["O", 0.5029, 0.3816, 0.9198], ["Ti", 0.1669, 0.2629, 0.8061], ["O", 0.09, 0.8356, 0.816], ["O", 0.344, 0.2987, 0.6764], ["O", 0.0172, 0.8826, 0.9124]]}, "definitions": "The barrier for holes is the channel's valence edge less the insulator's, and that for electrons is the insulator's conduction edge less the channel's. By our own rule, the glass's valence edge passes over one filled level for every 20 anions, which in oxides usually puts it 0.2 to 0.7 eV under the highest, and with nitrogen can put it further. Its conduction edge passes over up to as many empty levels that are spread over fewer than ten atoms.", "run_times": ["r²SCAN and HSE06 on the channel's crystal (8 atoms): 8 s on 16 vCPUs (Intel Xeon).", "melt, quench and vibrations of the glass with PET-MAD, 6 runs (99 atoms): 2,505 to 2,643 s each on 4 vCPUs (AMD EPYC).", "r²SCAN relaxation of the glass in the DFT code, 6 runs (99 atoms): 275 to 1,051 s each on 16 vCPUs (Intel Xeon).", "levels of the glass in the DFT code, once with HSE06 and twice with dielectric-dependent PBE0, 6 runs (99 atoms): 404 to 877 s each on 16 vCPUs (Intel Xeon).", "melt and quench of the insulator on the channel with PET-MAD, 10 runs (271 atoms): 1,144 to 1,421 s each on 16 vCPUs (AMD EPYC).", "r²SCAN relaxation of the stack in the DFT code, 10 runs (367 atoms): 264 to 917 s each on 16 vCPUs (Intel Xeon)."]}